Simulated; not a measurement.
{"series": "Capture at the levels of Rh_Ti in rutile TiO₂", "what_changes": "the charge", "about": "These values are gathered from the members' own records, and the series may have further members that aren't given here. A pair of members is compared in the methods that have both. The methods disagree on it if two put it in opposite orders, each by more than any stated margin, and it's otherwise too close to tell if one is within that margin. Signs are counted likewise. A percentage is null where the mean size is within the margin. Agreement between methods doesn't show that they're right.", "quantities": [{"quantity": "the level above the valence band, in eV", "methods_and_checks": ["DFT, in supercells of 120 to 224 sites, with the screened hybrid HSE06, r²SCAN with 1/ε∞ of exact exchange (DD-r²SCAN), the middle-range hybrid HISS and plain r²SCAN. Each has its own band edges and its own curves, along the line between the two charges' minima. A small v is a vacancy. HSE06's levels passed their lab check, missing 55 measured ones, mostly in Si, Ge and GaN, by 0.13 eV on average (10% of the gap), while HISS's and r²SCAN's failed it. HSE06's differences within a host missed by 0.14 eV, nearly their own mean size, its only three in oxides were about 0.4 eV too shallow, and no gate oxide or silicon nitride was checked."], "members": [{"member": "(+2/+1)", "note": "Its own record has further notes.", "HSE06": 0.43, "DD-r²SCAN": 0.51, "HISS": 0.76, "r²SCAN": 0.01}, {"member": "(0/-1)", "note": "Its own record has further notes.", "HSE06": 1.21, "DD-r²SCAN": 1.29, "HISS": 1.53, "r²SCAN": 0.72}], "agreement": {"margin": 0.03, "all methods": {"on_each_member's_sign": {"disagree": 0}, "on_each_pair's_order": {"disagree": 0}}, "DD-r²SCAN against HSE06": {"on_each_member's_sign": {"disagree": 0}, "on_each_pair's_order": {"disagree": 0}, "mean_difference": 0.08, "mean_absolute_difference_as_percent_of_the_mean_size": 9.8, "mean_absolute_difference_in_changes_between_members_as_percent_of_their_mean_size": 0.0}, "HISS against HSE06": {"on_each_member's_sign": {"disagree": 0}, "on_each_pair's_order": {"disagree": 0}, "mean_difference": 0.325, "mean_absolute_difference_as_percent_of_the_mean_size": 39.6, "mean_absolute_difference_in_changes_between_members_as_percent_of_their_mean_size": 1.3}, "r²SCAN against HSE06": {"on_each_member's_sign": {"disagree": 0}, "on_each_pair's_order": {"disagree": 0}, "mean_difference": -0.455, "mean_absolute_difference_as_percent_of_the_mean_size": 55.5, "mean_absolute_difference_in_changes_between_members_as_percent_of_their_mean_size": 9.0}}}, {"quantity": "the mean of the two charges' relaxation energies, in eV", "methods_and_checks": ["DFT, in supercells of 120 to 224 sites, with the screened hybrid HSE06, r²SCAN with 1/ε∞ of exact exchange (DD-r²SCAN), the middle-range hybrid HISS and plain r²SCAN. Each has its own band edges and its own curves, along the line between the two charges' minima. A small v is a vacancy. These missed their lab check: 20 in HSE06, mostly in GaN, were too large by 0.17 eV on average (53% of their mean), as an offset and not a factor, though changes within a host were good to 28%."], "members": [{"member": "(+2/+1)", "note": "Its own record has further notes. HSE06's, DD-r²SCAN's, HISS's and r²SCAN's rest on an extended curve.", "DD-r²SCAN": 0.87}, {"member": "(0/-1)", "note": "Its own record has further notes.", "HSE06": 0.69, "DD-r²SCAN": 0.66, "HISS": 0.78, "r²SCAN": 0.56}]}, {"quantity": "the classical barrier to capturing an electron, in eV, where the level is in the gap and the curves give one under 2.5", "methods_and_checks": ["DFT, in supercells of 120 to 224 sites, with the screened hybrid HSE06, r²SCAN with 1/ε∞ of exact exchange (DD-r²SCAN), the middle-range hybrid HISS and plain r²SCAN. Each has its own band edges and its own curves, along the line between the two charges' minima. A small v is a vacancy. These missed their lab check: half of 16 in HSE06 were 0.12 to 2.3 eV where the measured activation energy is under 0.09, so a high one doesn't show that the real capture is slow."], "members": [{"member": "(+2/+1)", "note": "Its own record has further notes. HSE06's and DD-r²SCAN's rest on an extended curve."}, {"member": "(0/-1)", "note": "Its own record has further notes."}]}, {"quantity": "the classical barrier to capturing a hole, in eV, where the level is in the gap and the curves give one under 2.5", "methods_and_checks": ["DFT, in supercells of 120 to 224 sites, with the screened hybrid HSE06, r²SCAN with 1/ε∞ of exact exchange (DD-r²SCAN), the middle-range hybrid HISS and plain r²SCAN. Each has its own band edges and its own curves, along the line between the two charges' minima. A small v is a vacancy. These missed their lab check: half of 16 in HSE06 were 0.12 to 2.3 eV where the measured activation energy is under 0.09, so a high one doesn't show that the real capture is slow."], "members": [{"member": "(+2/+1)", "note": "Its own record has further notes. HSE06's, DD-r²SCAN's, HISS's and r²SCAN's rest on an extended curve.", "DD-r²SCAN": 0.05}, {"member": "(0/-1)", "note": "Its own record has further notes. r²SCAN's rests on an extended curve.", "r²SCAN": 0.01}]}]}